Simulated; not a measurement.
{"formula": "TlNiPu2S4", "space_group": "Cmcm", "property": "relaxed structure and formation energy", "method": {"name": "r²SCAN", "program": "dft", "known_error": "On compounds of Pa to Cm in our tests, with or without rVV10, it missed over 50 measured formation enthalpies by 0.07 to 0.08 eV per atom and 147 volumes by 2.2% on average."}, "notes": ["A learned potential took the relaxation's first steps, and DFT finished it. No distortion of lower symmetry was looked for, except any that an order of spins or orbitals brings, so the crystal may be unstable against one.", "The values with spin–orbit coupling rest on a further run, with no atom moved and the spins started along c. All the others leave it out. With Pa to Cm we haven't tested the coupling's effect on the formation energy against measurement, and it can differ much between functionals and between programs.", "The hull is built from a list of measured and predicted phases of these elements, in the same method. Most of those were relaxed by a learned potential and then loosely by DFT, which in a few left the potential's cell as it was.", "In our tests the cohesive energies of 22 transition metals missed by 0.4 eV per atom on average, and a compound carries its elements' errors in proportion.", "In our tests the cohesive energies of Th to Cm missed by up to 1 eV per atom.", "Without spin–orbit coupling, which lowers free atoms of Tl, Pb, Bi and Po, the cohesive energy is too high.", "The density takes Pu's mass number as 244.", "The states at the Fermi level are averaged over about 0.1 eV.", "A label such as S1 counts that element's sites, in the structure's order.", "Our list of phases has no other structure of this formula, so none was compared.", "A partly filled 5f shell has several states in r²SCAN, and a calculation can end in one that is up to 0.1 eV per atom above the lowest, with another gap and another ranking of the magnetic orders. In our tests, r²SCAN's volumes for metals with moments on plutonium ran from 6% too small to 10% too large.", "The moments on plutonium are the spins alone, without the orbital moment, which opposes the spin and is usually as large or larger. The real moments on plutonium, and their order, may be quite different, and in many such metals they vanish. With five 5f electrons plutonium's real moment is about 1 μB at most, and with six it is zero, so a larger spin here doesn't mean a larger real moment.", "Plutonium has no stable isotope, so this crystal is radioactive.", "DFT can miss strong correlation in the 5f bands of plutonium, so the real states at the Fermi level may be quite different.", "Without a U, r²SCAN can turn an insulating sulfide or selenide with moments into a metal, as r²SCAN did GaV₄S₈ in our tests, though most such metals had no gap in HSE06 either.", "r²SCAN can give a metal moments that are too large, or that the real one lacks, and can choose the wrong order."], "caution": "Some of these results are doubtful; see the notes after them.", "values": {"formation_energy_eV_per_atom": -1.496, "energy_above_hull_meV_per_atom": 23, "cohesive_energy_eV_per_atom": 4.62, "band_gap_eV": 0.0, "states_at_fermi_level_per_eV_per_atom": 0.34, "unenhanced_sommerfeld_coefficient_mJ_per_K2_per_mol_of_atoms": 0.8, "density_g_per_cm3": 7.74, "volume_Å3_per_atom": 23.57, "magnetic_order": "antiferromagnetic", "kind_of_order_is_decided_in_this_method": true, "net_moment_μB_per_formula_unit": 0.0, "formation_energy_with_spin_orbit_eV_per_atom": -1.455, "band_gap_with_spin_orbit_eV": 0.0, "states_at_fermi_level_with_spin_orbit_per_eV_per_atom": 0.53, "dimensions_of_bonding": 3, "is_polar": false, "nearest_neighbours_Å": {"Ni–S": 2.28, "Pu–S": 2.71, "Tl–S": 3.25}, "neighbours": {"Tl": "8 S (2 at 3.25, 4 at 3.31 and 2 at 3.69 Å) and 1 Ni at 3.71 Å [1 more S at 4.41 Å]", "Ni": "4 S (2 at 2.28 and 2 at 2.29 Å) [NiS₄ tetrahedron, angles 106 to 121°]", "Pu": "6 S at 2.71 to 2.84 Å [PuS₆ octahedron, angles 84 to 97°]", "S1": "4 Pu at 2.84 Å and 2 Tl at 3.69 Å", "S2": "2 Ni at 2.29 Å (121° apart), 2 Pu at 2.71 Å and 2 Tl at 3.25 Å", "S3": "1 Ni at 2.28 Å, 3 Pu (2 at 2.76 and 1 at 2.80 Å) and 2 Tl at 3.31 Å"}, "shortest_distances_of_other_pairs_Å": {"Ni–Pu": 3.3, "Tl–Tl": 3.98, "Ni–Ni": 3.98, "Pu–Pu": 3.98}, "lowest_mixture_of_other_formulas": [{"formula": "TlPuS2", "space_group": "R-3m", "share_of_atoms": 0.5, "formation_energy_eV_per_atom": -1.547, "structure_is_from": "Alexandria"}, {"formula": "Pu2S3", "space_group": "Pnma", "share_of_atoms": 0.312, "formation_energy_eV_per_atom": -2.167, "structure_is_by_analogy": true}, {"formula": "Ni3S2", "space_group": "R32", "share_of_atoms": 0.156, "formation_energy_eV_per_atom": -0.432, "structure_is_from": "the Materials Project"}, {"formula": "Ni", "share_of_atoms": 0.031}], "energy_above_that_mixture_meV_per_atom": 23}, "structure": {"cell": {"a": 3.982, "b": 13.968, "c": 13.562}, "sites": [["Tl", "4c", 0, 0.1048, 0.25], ["Ni", "4c", 0, 0.8395, 0.25], ["Pu", "8f", 0, 0.3662, 0.0582], ["S", "4a", 0, 0, 0], ["S", "4c", 0, 0.4206, 0.25], ["S", "8f", 0, 0.2583, 0.6158]], "relaxed_in": "r²SCAN", "before_relaxation": {"source": "a calculated one from the Alexandria database", "space_group": "Cmcm", "cell": {"a": 3.942, "b": 13.754, "c": 13.501}, "sites": [["Tl", "4c", 0, 0.1014, 0.25], ["Ni", "4c", 0, 0.831, 0.25], ["Pu", "8f", 0, 0.3659, 0.059], ["S", "4a", 0, 0, 0], ["S", "4c", 0, 0.4177, 0.25], ["S", "8f", 0, 0.2593, 0.6112]]}}, "notes_on_the_results": {"notes": ["Through its 8 S, Tl shares faces with 2 Tl, edges with 3 Ni and 10 Pu, and corners with 2 Tl, 2 Ni and 4 Pu. Through its 4 S, Ni shares edges with 3 Tl and 4 Pu, and corners with 2 Tl, 2 Ni (Ni–S–Ni 121°) and 2 Pu. Through its 6 S, Pu shares edges with 5 Tl, 2 Ni and 5 Pu, and corners with 2 Tl, 1 Ni and 3 Pu (Pu–S–Pu 147 to 180°).", "The formation energy is relative to hcp Tl, ferromagnetic fcc Ni, distorted δ-Pu (not its usual form, antiferromagnetic in r²SCAN, unlike the real metal) and orthorhombic S₈.", "Spin–orbit coupling's change in the states at the Fermi level is so large that it may come from a sharp peak in the density of states, and is then unreliable."]}, "run_times": {"relaxation_and_ground_state": ["The learned potential PET-OMat, first guess at the structure, which DFT may not use (16 atoms): 10 s on 4 vCPUs (Intel Xeon).", "r²SCAN single point (16 atoms, 24 k-points, spin-polarised): 86 s on 4 vCPUs (AMD EPYC).", "r²SCAN single point, 19 runs (spin-polarised, light settings): from 28 s (16 atoms, 96 k-points) to 20 min (32 atoms, 48 k-points) on 16 vCPUs, summing to 58 min.", "r²SCAN relaxation, 6 runs (spin-polarised): from 3.6 min (16 atoms, 240 k-points, 2 steps) to 14 min (16 atoms, 96 k-points, 9 steps) on 16 vCPUs, summing to 44 min.", "r²SCAN single point with band energies (32 atoms, 120 k-points, bands at 78 k-points, spin-polarised): 7.4 min on 16 vCPUs (Intel Xeon).", "r²SCAN single point with density of states (32 atoms, 32 k-points, 256-point k-mesh for the density of states, spin-polarised): 68 s on 16 vCPUs (AMD EPYC).", "r²SCAN+SOC single point with density of states (32 atoms, 32 k-points, 256-point k-mesh for the density of states): 76 min on 16 vCPUs (Intel Xeon).", "Together these used 50 vCPU-hours."]}}